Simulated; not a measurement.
{"formula": "CuCrZrSe4", "space_group": "Imma", "property": "band gap", "method": {"name": "HSE06, without phonons or spin–orbit coupling", "program": "dft", "known_error": "In our tests on 44 magnetic insulators of 3d metals, HSE06 missed the measured gap, mostly an edge of absorption, by 0.7 eV on average, and was usually too wide."}, "notes": ["Whether the gap is direct is judged in the zone of the magnetic cell, which is twice as large as the crystal's primitive cell and folds its bands.", "HSE06 can open a false gap in a magnetic chalcogenide, pnictide or intermetallic compound of V, Cr, Fe, Co or Ni that is really a metal, or make a real gap far too wide: in one of our tests three times the measured one.", "The remaining notes are on the crystal's structure and ground state.", "r²SCAN can choose the wrong magnetic order, or give one to a crystal that really has none."], "caution": "The crystal's structure or ground state is in some doubt; see the notes after the results.", "structure": {"cell": {"a": 7.565, "b": 7.607, "c": 10.658}, "sites": [["Cu", "4e", 0, 0.25, 0.6206], ["Cr", "4a", 0, 0, 0], ["Zr", "4c", 0.25, 0.25, 0.25], ["Se", "8h", 0, -0.0004, 0.7577], ["Se", "8i", 0.2306, 0.25, 0.9985]], "relaxed_in": "r²SCAN", "starting_structure": "a calculated one from the Materials Project"}, "values": {"band_gap_eV": 0.48, "gap_type": "direct", "least_direct_gap_eV": 0.48}, "ground_state": {"method": "r²SCAN", "program": "dft", "energy_above_hull_meV_per_atom": 9, "band_gap_eV": 0.07, "magnetic_order": "antiferromagnetic"}, "notes_on_the_results": {"notes": ["The remaining notes are on the crystal's structure and ground state.", "Calculated moments can open a gap as narrow as this crystal's in one that is really a metal, as r²SCAN's do in TaSe₂, though a real gap may also be wider."]}, "run_times": {"this_property": ["HSE06 single point with band energies, 3 runs (28 atoms, 18 k-points, spin-polarised): from 76 s to 1.9 min (both of those: bands at 2 k-points) on 32 vCPUs (AMD EPYC), summing to 4.5 min.", "PBEsol+U single point, 6 runs (28 atoms, 4 k-points, spin-polarised): 21 to 32 s each on 4 vCPUs, summing to 2.6 min.", "PBEsol+U search for the lowest filling of the orbitals (28 atoms, 4 k-points, spin-polarised, light settings): 20 s on 4 vCPUs (AMD EPYC).", "Together these used 2.6 vCPU-hours."]}}